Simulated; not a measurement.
{"formula": "La2Fe2Si2C", "space_group": "C2/m", "property": "surface energy and work function", "of": {"face": "(1 0 0)", "termination": "half a plane of C, with La at 0.49 Å beneath it as cut"}, "method": {"name": "r²SCAN on a slab", "program": "dft", "known_error": "In our r²SCAN tests on four faces of Fe and Ni, work functions were 0.25 to 1.0 eV too low, and Fe's mean surface energy matched measurement; other magnets' are untested."}, "notes": ["The slab was started in the crystal's magnetic order, and no other was tried at the face.", "The surface stress is rough: in our test on one face of a metal, it went from 0.8 to 1.9 N/m with the mesh and the thickness.", "The moments are sizes, for each element's outermost atoms, however deep those lie. Each is within a sphere whose radius is about 0.4 of its atom's shortest bond, so a change in that bond at the face changes the value by that alone.", "The cut leaves half of one plane on each side, and a face that ends in a whole plane can have very different values.", "The slab is bare and stoichiometric. A learned potential (PET-OMat) chose its cut and starting positions, from which r²SCAN relaxed it. A reconstruction may have been missed, and no other thickness was tried.", "The remaining notes are on the crystal's structure and ground state.", "r²SCAN can give a metal moments that are too large, or that the real one lacks, and can choose the wrong order."], "caution": "Some of these results are doubtful; see the notes after them.", "values": {"surface_energy_J_per_m2": 1.73, "work_function_eV": 2.29, "tensile_surface_stress_averaged_over_directions_N_per_m": 0.4, "outer_atoms_move_out_from_slab_middle_A": {"C": -0.78}, "moment_within_spheres_of_topmost_atoms_μB": {"Fe": {"least": 1.71, "greatest": 2.5}}, "their_moment_within_spheres_in_the_crystal_μB": {"Fe": 1.68}}, "structure": {"cell": {"a": 11.236, "b": 4.085, "c": 7.198, "beta": 128.99}, "sites": [["La", "4i", 0.4443, 0, 0.7014], ["Fe", "4i", 0.19, 0, 0.0863], ["Si", "4i", 0.1864, 0, 0.7555], ["C", "2a", 0, 0, 0]], "relaxed_in": "r²SCAN", "starting_structure": "a calculated one from the Materials Project", "slab": {"atoms": 42, "thickness_A": 13.1, "surface_cell": {"a": 7.2, "b": 8.17, "gamma": 89.5}}}, "ground_state": {"method": "r²SCAN", "program": "dft", "energy_above_hull_meV_per_atom": 0, "magnetic_order": "antiferromagnetic"}, "notes_on_the_results": {"notes": ["Relaxing moves C atoms by up to 1.1 Å, so the values are of a face that has rearranged, and may no longer end as it was cut.", "The cut breaks 20.4 La–Fe (3.11 to 3.36 Å), 13.6 La–Si (3.20 to 3.25 Å), 6.8 La–C (2.72 to 2.75 Å), 6.8 La–La (3.64 to 3.81 Å) and 3.4 Fe–C (1.81 Å) bonds per nm², for the two new faces together.", "Another cut of this face gives 1.61 J/m², as the mean of its two sides.", "Another cut of this face, which the learned potential puts about as low or lower, wasn't calculated to the end or failed a check.", "The remaining notes are on the crystal's structure and ground state.", "In its magnetic order, a distortion strains the crystal by up to 0.6% and shifts atoms by up to 0.04 Å, which is averaged out in the structure that is given."]}, "run_times": {"this_property": ["The learned potential PET-OMat, first guess at the structure, which DFT may not use (14 atoms): 9 s on 4 vCPUs (Intel Xeon).", "The learned potential PET-OMat, screening and relaxations of candidate slabs, 4 runs: from 51 s (at most 96 atoms, 1 face) to 4.3 min (at most 96 atoms, 14 faces) on 16 vCPUs (AMD EPYC), summing to 7.4 min.", "r²SCAN relaxation in a fixed cell, 4 runs (spin-polarised, cell with vacuum): from 71 s (28 atoms, 35 k-points, 4 steps) to 10 min (42 atoms, 30 k-points, 8 steps) on 16 vCPUs (AMD EPYC), summing to 17 min.", "r²SCAN single point, 7 runs (spin-polarised): from 65 s (14 atoms, 840 k-points) to 5.0 min (42 atoms, 56 k-points, cell with vacuum) on 16 vCPUs (AMD EPYC), summing to 15 min.", "r²SCAN relaxation in a fixed cell, unfinished (84 atoms, 15 k-points, spin-polarised, cell with vacuum): 9.4 h on 16 vCPUs (AMD EPYC).", "Together these used 161 vCPU-hours.", "These runs were for 5 cuts of its faces together."]}}